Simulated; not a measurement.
{"formula": "C7H7Cl2NO2S", "space_group": "P-1", "property": "electric field gradients and quadrupole couplings", "method": {"name": "r²SCAN+rVV10", "program": "dft", "known_error": "In our tests on 74 crystals, 83 quadrupole couplings of various elements lay typically 10% from the measured ones, and within 25% four times in five, though small ones can be far off."}, "notes": ["The gradients are for atoms at rest. Vzz is the tensor's principal value of largest size. A coupling is the size of eQVzz/h, for the isotope's tabulated quadrupole moment Q (Stone, IAEA, INDC(NDS)-0833, 2021). A site's number counts its element's sites in the structure's order.", "Our tests had no ²H, and no ¹⁴N in a molecule. Where water or a CH₃, NH₃ or NH₄ group turns, a measured coupling is an average, and can be far smaller.", "The remaining notes are on the crystal's structure and ground state.", "In a crystal of molecules, the gap in r²SCAN+rVV10 was typically 35 to 45% narrower than by G₀W₀ in our tests."], "caution": "Some of these results are doubtful; see the notes after them.", "values": {"sites": {"C1": {"Vzz_1e21_V_per_m2": 1.6, "asymmetry": 0.18}, "C2": {"Vzz_1e21_V_per_m2": 2.77, "asymmetry": 0.3}, "C3": {"Vzz_1e21_V_per_m2": 3.09, "asymmetry": 0.77}, "C4": {"Vzz_1e21_V_per_m2": -3.01, "asymmetry": 0.91}, "C5": {"Vzz_1e21_V_per_m2": -2.99, "asymmetry": 0.07}, "C6": {"Vzz_1e21_V_per_m2": 2.18, "asymmetry": 0.33}, "C7": {"Vzz_1e21_V_per_m2": 2.2, "asymmetry": 0.08}, "H1": {"Vzz_1e21_V_per_m2": 2.87, "asymmetry": 0.1, "isotope": "2H", "quadrupole_coupling_size_MHz": 0.199, "highest_NQR_line_MHz": 0.154}, "H2": {"Vzz_1e21_V_per_m2": 2.88, "asymmetry": 0.06, "isotope": "2H", "quadrupole_coupling_size_MHz": 0.199, "highest_NQR_line_MHz": 0.152}, "H3": {"Vzz_1e21_V_per_m2": 2.78, "asymmetry": 0.04, "isotope": "2H", "quadrupole_coupling_size_MHz": 0.192, "highest_NQR_line_MHz": 0.146}, "H4": {"Vzz_1e21_V_per_m2": 2.82, "asymmetry": 0.05, "isotope": "2H", "quadrupole_coupling_size_MHz": 0.195, "highest_NQR_line_MHz": 0.148}, "H5": {"Vzz_1e21_V_per_m2": 2.73, "asymmetry": 0.04, "isotope": "2H", "quadrupole_coupling_size_MHz": 0.189, "highest_NQR_line_MHz": 0.143}, "H6": {"Vzz_1e21_V_per_m2": 2.89, "asymmetry": 0.07, "isotope": "2H", "quadrupole_coupling_size_MHz": 0.2, "highest_NQR_line_MHz": 0.153}, "H7": {"Vzz_1e21_V_per_m2": 3.05, "asymmetry": 0.24, "isotope": "2H", "quadrupole_coupling_size_MHz": 0.211, "highest_NQR_line_MHz": 0.171}, "O1": {"Vzz_1e21_V_per_m2": 12.3, "asymmetry": 0.2, "isotope": "17O", "quadrupole_coupling_size_MHz": 7.63, "highest_NQR_line_MHz": 2.27}, "O2": {"Vzz_1e21_V_per_m2": 11.6, "asymmetry": 0.26, "isotope": "17O", "quadrupole_coupling_size_MHz": 7.19, "highest_NQR_line_MHz": 2.13}, "N": {"Vzz_1e21_V_per_m2": -9.9, "asymmetry": 0.35, "isotope": "14N", "quadrupole_coupling_size_MHz": 4.89, "highest_NQR_line_MHz": 4.1}, "S": {"Vzz_1e21_V_per_m2": 5.16, "asymmetry": 0.36, "isotope": "33S", "quadrupole_coupling_size_MHz": 8.66, "highest_NQR_line_MHz": 4.43}, "Cl1": {"Vzz_1e21_V_per_m2": 36.0, "asymmetry": 0.1, "Vzz_axis": "towards a neighbouring C", "isotope": "35Cl", "quadrupole_coupling_size_MHz": 71.2, "highest_NQR_line_MHz": 35.6}, "Cl2": {"Vzz_1e21_V_per_m2": 35.7, "asymmetry": 0.12, "Vzz_axis": "towards a neighbouring C", "isotope": "35Cl", "quadrupole_coupling_size_MHz": 70.5, "highest_NQR_line_MHz": 35.4}}}, "structure": {"cell": {"a": 5.089, "b": 8.243, "c": 10.827, "alpha": 79.57, "beta": 90.3, "gamma": 82.92}, "sites": [["C", "2i", 0.05, 0.269, 0.3448], ["C", "2i", 0.0617, 0.2836, 0.0875], ["C", "2i", 0.1002, 0.8186, 0.8412], ["C", "2i", 0.1049, 0.8252, 0.7115], ["C", "2i", 0.2163, 0.3686, 0.2727], ["C", "2i", 0.2211, 0.3764, 0.1432], ["C", "2i", 0.2469, 0.7814, 0.2674], ["H", "2i", 0.0465, 0.2622, 0.4455], ["H", "2i", 0.0705, 0.2878, -0.0128], ["H", "2i", 0.0998, 0.7531, 0.2036], ["H", "2i", 0.1609, 0.7905, 0.3581], ["H", "2i", 0.3271, 0.8955, 0.227], ["H", "2i", 0.3516, 0.4505, 0.0857], ["H", "2i", 0.3661, 0.4244, 0.4351], ["O", "2i", 0.3216, 0.3635, 0.6067], ["O", "2i", 0.371, 0.3891, 0.8304], ["N", "2i", 0.3828, 0.4481, 0.3396], ["S", "2i", 0.4883, 0.3811, 0.7111], ["Cl", "2i", 0.2836, 0.9403, 0.913], ["Cl", "2i", 0.2982, 0.9522, 0.6175]], "relaxed_in": "r²SCAN+rVV10", "starting_structure": "a measured one from the Crystallography Open Database"}, "ground_state": {"method": "r²SCAN+rVV10", "program": "dft", "energy_above_hull_meV_per_atom": 289, "magnetic_order": "none"}, "notes_on_the_results": {"notes": ["By Löwdin's projections, Cl1's p orbital along the axis of Vzz holds 1.27 electrons, and the two across it 1.94 each on average; Cl2's p orbital along the axis of Vzz holds 1.27 electrons, and the two across it 1.93 each on average. These counts move charge from anions to cations, so they compare only between sites with like neighbours, and to about 0.03 electron. In our tests such counts followed large changes of a gradient, but not always those of about 10%.", "Where the asymmetry is near 1, Vzz's sign and axis say little.", "The remaining notes are on the crystal's structure and ground state.", "Its volume ends 7% smaller than in the measured structure from which it began. The calculation leaves out thermal and zero-point expansion."]}, "run_times": {"this_property": ["r²SCAN+rVV10 single point with electric field gradients (40 atoms, 96 k-points): 35 s on 16 vCPUs (Intel Xeon).", "r²SCAN+rVV10 single point (40 atoms, 96 k-points): 40 s on 16 vCPUs (Intel Xeon).", "Together these used 20 vCPU-minutes."]}}